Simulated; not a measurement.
{"formula": "Ca4ZrPd5", "space_group": "P4/mmm", "property": "Bader charges", "method": {"name": "r²SCAN, with Bader's analysis of the density", "program": "our DFT code", "known_error": "In our tests on over 100 crystals, our DFT code's and VASP's mean charges of an element differed by 0.01 e in the median, and by about 0.3 e at most, in perchlorates, where our DFT code's match a calculation with all the electrons."}, "notes": ["Sites are numbered by element in the order of the structure's list, and are given only where an element's atoms differ by 0.05 e or more.", "A Bader charge is not an oxidation state: in a salt it's usually smaller, and in an alloy it also counts how the atoms share the space.", "Our own script averages the atoms' charges, and gives any maximum of the density on a bond between two like atoms of a non-metal or metalloid to those atoms.", "Electrons between the atoms, as in an electride, count as an atom's unless the density has a maximum there."], "values": {"mean_charges_e": {"Ca": 1.33, "Zr": 1.65, "Pd": -1.4}, "charges_of_unlike_sites_e": {"Pd1": -1.33, "Pd2": -1.44, "Pd3": -1.39}, "mean_basin_volumes_Å3": {"Ca": 13.6, "Zr": 14.3, "Pd": 28.4}}, "structure": {"cell": {"a": 3.44, "c": 17.808}, "sites": [["Ca", "2g", 0, 0, 0.1989], ["Ca", "2g", 0, 0, 0.3994], ["Zr", "1a", 0, 0, 0], ["Pd", "1d", 0.5, 0.5, 0.5], ["Pd", "2h", 0.5, 0.5, 0.0806], ["Pd", "2h", 0.5, 0.5, 0.2989]], "relaxed_in": "r²SCAN", "starting_structure": "a calculated one from the Alexandria database"}, "ground_state": {"method": "r²SCAN", "program": "our DFT code", "energy_above_hull_meV_per_atom": 16, "magnetic_order": "none"}, "run_times": {"this_property": ["Our DFT code, r²SCAN single point with Bader charges (10 atoms, 392 k-points): 29 s on 4 vCPUs (AMD EPYC)."]}}